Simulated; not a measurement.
{"formula": "SrPd3Hf4O12", "space_group": "Im-3", "property": "relaxed structure and formation energy", "method": {"name": "r²SCAN", "program": "dft", "known_error": "On oxides and halides in our tests, it missed measured formation enthalpies by 0.07 eV per atom and volumes by 1% on average. Its competing phases and elements may have used any of our builds. Put on one zero, their energies agreed within 0.13 meV per atom in nine of ten, but about one magnetic run in fifty ended in another state."}, "notes": ["A learned potential took the relaxation's first steps, and DFT finished it. No distortion of lower symmetry was looked for, except any that an order of spins or orbitals brings, so the crystal may be unstable against one.", "The values with spin–orbit coupling rest on a further run, with no atom moved. All the others leave it out.", "The hull is built from a list of measured and predicted phases of these elements, in the same method. Most of those were relaxed by a learned potential and then loosely by DFT, which in a few left the potential's cell as it was.", "In our tests the cohesive energies of 22 transition metals missed by 0.4 eV per atom on average, and a compound carries its elements' errors in proportion.", "Our list of phases has no other structure of this formula, so none was compared.", "In our tests on compounds of Rh, Ir, Pd, Pt or Au with oxygen or a halogen, the gap in r²SCAN was typically 30 to 50% narrower than HSE06's, which may itself be too wide."], "values": {"formation_energy_eV_per_atom": -2.722, "energy_above_hull_meV_per_atom": 83, "cohesive_energy_eV_per_atom": 6.4, "band_gap_eV": 1.49, "gap_is_direct": true, "least_direct_gap_eV": 1.49, "density_g_per_cm3": 9.02, "volume_Å3_per_atom": 12.09, "magnetic_order": "none", "formation_energy_with_spin_orbit_eV_per_atom": -2.72, "band_gap_with_spin_orbit_eV": 1.48, "least_direct_gap_with_spin_orbit_eV": 1.48, "dimensions_of_bonding": 3, "is_polar": false, "nearest_neighbours_Å": {"Pd–O": 2.06, "Hf–O": 2.09, "Sr–O": 2.72}, "neighbours": {"Sr": "12 O at 2.72 Å [SrO₁₂ icosahedron]", "Pd": "4 O at 2.06 Å [PdO₄ square, angles 81 to 99°]", "Hf": "6 O at 2.09 Å [HfO₆ octahedron]", "O": "1 Pd at 2.06 Å, 2 Hf at 2.09 Å and 1 Sr at 2.72 Å"}, "shortest_distances_of_other_pairs_Å": {"Sr–Hf": 3.4, "Pd–Hf": 3.4, "Sr–Pd": 3.92, "Pd–Pd": 3.92, "Hf–Hf": 3.92}, "lowest_mixture_of_other_formulas": [{"formula": "HfO2", "space_group": "P2_1/c", "share_of_atoms": 0.6, "formation_energy_eV_per_atom": -3.802, "structure_is_from": "the Materials Project"}, {"formula": "SrPd3O4", "space_group": "Pm-3n", "share_of_atoms": 0.4, "formation_energy_eV_per_atom": -1.309, "structure_is_from": "the Materials Project"}], "energy_above_that_mixture_meV_per_atom": 83}, "structure": {"cell": {"a": 7.849}, "sites": [["Sr", "2a", 0, 0, 0], ["Pd", "6b", 0, 0.5, 0.5], ["Hf", "8c", 0.25, 0.25, 0.25], ["O", "24g", 0, 0.1715, 0.3007]], "relaxed_in": "r²SCAN", "before_relaxation": {"source": "a calculated one from the Alexandria database", "space_group": "Im-3", "cell": {"a": 7.9}, "sites": [["Sr", "2a", 0, 0, 0], ["Pd", "6b", 0, 0.5, 0.5], ["Hf", "8c", 0.25, 0.25, 0.25], ["O", "24g", 0, 0.1723, 0.2995]]}}, "notes_on_the_results": {"notes": ["Through its 12 O, Sr shares faces with 8 Hf, and edges with 6 Pd. Through its 4 O, Pd shares edges with 2 Sr, and corners with 8 Hf. Through its 6 O, Hf shares faces with 2 Sr, and corners with 6 Pd and 6 Hf (Hf–O–Hf 139°).", "The formation energy is relative to fcc Sr (ferromagnetic in r²SCAN, unlike the real metal; the moments lower that metal by about 8 meV per Sr atom), fcc Pd (ferromagnetic in r²SCAN, unlike the real metal; the moments lower that metal by about 10 meV per Pd atom), hcp Hf and O₂ molecules.", "No moments survive from a start with parallel spins.", "The band gap is direct, at Γ. The valence bands are as high at a point near k = (0.17, 0.06, 0), to within 0.01 eV. Here k is in the reciprocal axes of the conventional cell."]}, "run_times": {"relaxation_and_ground_state": ["The learned potential PET-MAD, first guess at the structure, which DFT may not use (20 atoms): 15 s on 4 vCPUs (AMD EPYC).", "r²SCAN single point, 3 runs (20 atoms): from 7 s (3×3×3 k-mesh) to 16 s (6×6×6 k-mesh) on 4 vCPUs (AMD EPYC), summing to 39 s.", "r²SCAN relaxation (20 atoms, 32 k-points, 5 steps): 14 s on 4 vCPUs (AMD EPYC).", "r²SCAN single point with band energies, 2 runs (20 atoms, 32 k-points): 13 s (bands at 16 k-points) and 14 s (bands at 22 k-points) on 4 vCPUs (AMD EPYC).", "r²SCAN+SOC single point with band energies (20 atoms, 3×3×3 k-mesh, bands at 8 k-points): 10 s on 16 vCPUs (AMD EPYC).", "Together these used 9.0 vCPU-minutes."]}}